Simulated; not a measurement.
{"formula": "Sc3MoMn8", "space_group": "P1", "property": "magnetic ground state among collinear orders", "method": {"name": "r²SCAN", "program": "dft", "known_error": "On metals of V to Ni other than oxides and halides in our tests, it told rightly whether a magnet has a net moment or is an antiferromagnet in 82 of 96, made strong magnets' net moments 14% too large on average, and gave moments to 13 of 22 that have no magnetic order. Its competing phases and elements may have used any of our builds. Put on one zero, their energies agreed within 0.13 meV per atom in nine of ten, but about one magnetic run in fifty ended in another state."}, "notes": ["The moments are spins alone, and a site's is that within a sphere whose radius is about 0.4 of its atom's shortest bond.", "A label such as Sc2 counts that element's sites, in the structure's order.", "Plain r²SCAN's moments in the antiferromagnetic metals that we tested were about right where the measured ones are large, but 1 to 2 μB too high where those are about 2 μB or less. Plain r²SCAN also gives moments, small or large, to many metals that have no magnetic order.", "r²SCAN's large moments on Mn made several metals' volumes over 5% too large in our tests."], "caution": "Some of these results are doubtful; see the notes after them.", "values": {"magnetic_order": "antiferromagnetic", "kind_of_order_is_decided_in_this_method": true, "net_moment_μB_per_formula_unit": 0.0, "site_moments_μB": {"Sc2": [0.04, -0.04], "Mo": [0.09, -0.09], "Mn4": [3.19, -3.19], "Mn8": [3.45, -3.45], "Mn1": [3.33, -3.33], "Mn6": [3.27, -3.27], "Mn3": [3.3, -3.3], "Mn7": [3.34, -3.34], "Mn2": [3.3, -3.3], "Mn5": [3.34, -3.34]}, "list_of_orders": [{"order": "the ground state's order (spins opposed in 2/3 of the Mn–Mn pairs at 2.53 Å, 2/3 at 2.56 Å, 2/3 at 4.33 Å and 1/3 at 4.41 Å)", "energy_meV_per_magnetic_atom": -200}, {"order": "spins opposed in 2/3 of the Mn–Mn pairs at 2.53 Å, 2/3 at 2.56 Å, 1/3 at 4.33 Å and 1/3 at 4.41 Å", "energy_meV_per_magnetic_atom": -198}, {"order": "spins opposed in 2/3 of the Mn–Mn pairs at 2.53 Å, 2/3 at 2.56 Å, 2/3 at 4.33 Å and 2/3 at 4.41 Å", "energy_meV_per_magnetic_atom": -178}, {"order": "Mn opposed to Mo (spins opposed in none of the Mn–Mn pairs at 2.53 Å, none at 2.56 Å, all of the Mn–Mo pairs at 2.97 Å, none of the Mn–Mn pairs at 4.33 Å and none at 4.41 Å) (2.1 μB on Mo)", "energy_meV_per_magnetic_atom": 0}]}, "structure": {"cell": {"a": 5.13, "b": 5.136, "c": 8.881, "alpha": 73.27, "beta": 89.33, "gamma": 60.26}, "sites": [["Sc", "1a", 0, 0, 0], ["Sc", "1a", 0.1257, 0.7515, 0.3792], ["Sc", "1a", 0.4945, 0.0215, 0.5168], ["Mo", "1a", 0.6118, 0.7988, 0.8794], ["Mn", "1a", 0.0526, 0.3882, 0.7101], ["Mn", "1a", 0.0549, 0.3723, 0.187], ["Mn", "1a", 0.0639, 0.8911, 0.6958], ["Mn", "1a", 0.3108, 0.39, 0.9438], ["Mn", "1a", 0.5603, 0.8865, 0.1915], ["Mn", "1a", 0.561, 0.404, 0.7016], ["Mn", "1a", 0.5679, 0.3933, 0.1788], ["Mn", "1a", 0.8072, 0.3895, 0.4449]], "relaxed_in": "r²SCAN", "starting_structure": "a calculated one from the Alexandria database"}, "ground_state": {"method": "r²SCAN", "program": "dft", "energy_above_hull_meV_per_atom": 62}, "notes_on_the_results": {"notes": ["By their coarse meshes of k-points, the list's energies can be several meV off.", "The crystal's relaxation began in space group R3m with 12 atoms in the primitive cell, and didn't keep that symmetry.", "Spins are opposed in all of the Mn2–Mn7 pairs at 2.45 Å and in all of the Mn1–Mn4 pairs at 2.48 Å.", "This is the lowest state found from 69 collinear starts. The list's distances and energies, per Mn, are from rougher runs with fewer k-points, on one structure from earlier in the search, far from the final one. With the two compared states relaxed and with the full k-points, this state lies 298 meV per Mn below the state whose large Mn spins are parallel. The list leaves out further states, from −154 up.", "In the relaxed state with parallel spins, an ion's moment is under half of its size here, so that difference isn't a coupling of the spins."]}}